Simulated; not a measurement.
{"formula": "Na3PdRh3S8", "space_group": "R-3m", "property": "orbital make-up of the electronic states", "method": {"name": "r²SCAN, with Löwdin's projections of the states", "program": "our DFT code", "known_error": "In our tests on 61 crystals, our DFT code and VASP agreed within 0.05 eV on a centre and 1 point on a share nine times in ten, but another choice of orbitals often changes a share by 10 to 60% of itself, and typically moves a centre by 0.1 eV, or by 0.3 for an early metal's d and 0.7 for a metal's p."}, "notes": ["Our DFT code projects the states on free atoms' orbitals, made orthogonal by Löwdin's method, and our own script averages over energy, so counts and shares are approximate.", "A shell's centre is the mean energy of the middle 80% of its filled states, over all its element's atoms, and its marks are the means around their 10% and 90% points. Its count includes its share of the bonds, so a formally empty shell has one too.", "Energies are from the valence-band top, and states are counted down to −12 eV, or −17 for S 3p. A shell may have gaps between its marks, so its centre is a mean and needn't be a level. Weight in a distant band can pull a mark far out, and the centre too.", "The shares of the highest filled and the lowest empty state are means over any states that are degenerate with them. Those within 0.3 eV can differ, since a flatter band nearby can outweigh that state.", "The rest of the states lies in shells that aren't named, such as most elements' outer s, or in no orbital, as between the atoms. Most metals' empty p shells aren't projected on, so their neighbours' counts and shares take in part of that weight."], "structure": {"cell": {"a": 7.152, "c": 19.127}, "sites": [["Na", "9d", 0.5, 0, 0.5], ["Pd", "3a", 0, 0, 0], ["Rh", "9e", 0.5, 0, 0], ["S", "6c", 0, 0, 0.2698], ["S", "18h", 0.1655, 0.8345, 0.6032]], "relaxed_in": "r²SCAN", "starting_structure": "a calculated one from the Alexandria database"}, "values": {"filled_shells": {"Pd 4d": {"electrons_per_atom": 8.5, "centre_eV": -3.9, "lower_mark_eV": -5.5, "upper_mark_eV": -1.8}, "Rh 4d": {"electrons_per_atom": 7.8, "centre_eV": -2.41, "lower_mark_eV": -5.1, "upper_mark_eV": -0.5}, "S 3p": {"electrons_per_atom": 4.6, "centre_eV": -3.19, "lower_mark_eV": -5.4, "upper_mark_eV": -0.7}}, "shares_within_0.3_eV_of_the_valence_band_top_percent": {"S 3p": 49, "Rh 4d": 48, "Pd 4d": 1, "the rest": 2}, "shares_within_0.3_eV_of_the_conduction_band_bottom_percent": {"S 3p": 57, "Pd 4d": 28, "Rh 4d": 6, "the rest": 9}, "shares_of_the_highest_filled_state_percent": {"Rh 4d": 51, "S 3p": 46, "Pd 4d": 1, "the rest": 2}, "shares_of_the_lowest_empty_state_percent": {"S 3p": 52, "Pd 4d": 29, "Rh 4d": 8, "the rest": 11}}, "ground_state": {"method": "r²SCAN", "program": "our DFT code", "energy_above_hull_meV_per_atom": 11, "magnetic_order": "none"}, "notes_on_the_results": {"notes": ["The remaining notes are on the crystal's structure and ground state.", "At its size, the gap in r²SCAN is typically 20 to 40% too narrow, by our tests, and can be under half the real one."]}, "run_times": {"this_property": ["Our DFT code, r²SCAN single point with density of states (15 atoms, 5×5×5 k-mesh, 10×10×10 k-mesh for the density of states): 13 s on 16 vCPUs (AMD EPYC)."]}}